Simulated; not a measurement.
{"property": "capture of carriers at a defect's level", "host": "crystalline InGaZnO₄, with Ga and Zn ordered in rows", "formula": "InGaZnO4", "space_group": "P2/m", "defect": "W on a site of In next to an interstitial O", "symbol": "W_In–O_i", "level": "(+2/+1)", "lies_on": "site 1 of In's 2 kinds (6 O at a mean 2.19 Å in the crystal)", "method": "Every value is calculated by DFT, and not measured, in our plane-wave PAW DFT code. Each is under its method's name: the screened hybrid HSE06; DD-r²SCAN, which is r²SCAN with a share of 1/ε∞ = 0.247 of unscreened exact exchange; the middle-range hybrid HISS; or plain r²SCAN, whose gap is too narrow. The cell has 168 sites, on r²SCAN's lattice, with one mean-value k-point and smooth cutoffs centred on 510 eV (HSE06 and HISS) and 540 eV (DD-r²SCAN and r²SCAN). Each charge's start came from a search of many sites, shapes and spins in r²SCAN and HSE06, on an earlier build. HSE06 relaxed those starts. To find two states that a downhill path joins, one charge's structure is then given the other charge and relaxed. Each method relaxed both states at those spins, and followed each along the line through the minima, with closed shells kept unpolarised. Lower electronic states were searched for at both minima's structures, and not at the other points. The points take a looser SCF tolerance than the default, which moved a test's energy by under 0.2 meV. Where the carrier leaves its orbital on the defect, the difference of the two curves is extended as a straight line. Levels have Kumagai and Oba's correction (Phys. Rev. B 89, 195205), and count from that method's own band edges. The ions beyond the cell are added, as a second vibration that a point charge displaces, to the relaxation energies, Huang–Rhys factors, light, barriers and cross-sections. Cross-sections follow Alkauskas, Yan and Van de Walle (Phys. Rev. B 90, 075202), on each method's anharmonic curves. All take HSE06's electron–phonon coupling with the bands within 26 meV of the edge, uncorrected for the cell's charge, and a point charge's Sommerfeld factor at HSE06's harmonic mean mass. That analysis is by our own code. There is no spin–orbit coupling, dispersion term, vibrational entropy or narrowing of the gap by vibrations.", "lab_check": {"result": "This kind missed most of the marks that were set before it was compared with measurements. Only its levels passed. The figures are HSE06's, mostly for Si, Ge and GaN, and no gate oxide or silicon nitride was checked.", "levels": "Passed in HSE06 and DD-r²SCAN, and missed in the other two. 55 of 57 were found, and missed by 0.13 eV on average (10% of the gap), and by up to 0.67. DD-r²SCAN's missed by 0.13, HISS's by 0.18 and r²SCAN's by 0.28. Differences within a host missed by 0.14 eV, which is 90% of their mean size, though those over 0.2 eV had the right sign in 93% of pairs. The only three in oxides (Ga₂O₃ and ZnO) were all about 0.4 eV too shallow (34 to 71% of their depth). HSE06's gaps of GaN and AlN are 8% too narrow, and the other hybrids' 5 to 16% too wide. Oxides' gaps may be further off.", "relaxation_energies": "Missed. 20 were too large by 0.17 eV on average (53% of the measured mean), as an offset and not a factor, and the other hybrids' were larger still. In GaN about 0.07 eV of that comes from how the measured ones are defined. Changes within a host were good to 28%, and those over 0.1 eV had the right sign in 96% of pairs. Ten phonon energies were 37% too low, largely as they leave out the ions beyond the cell.", "light": "Missed. All 16 energies were too low, by 0.45 eV on average (17%; DD-r²SCAN's missed by 12% and HISS's by 11%) and by up to 1.3 in ZnO, though changes over 0.2 eV within a host all had the right sign. Ten widths in GaN were within 11% on average, but their order was unreliable.", "cross_sections": "Missed badly. 30 of 44 got a value. The 16 that release under three times their relaxation energy were off by a median factor of 10, and by up to 10⁵. The other 14 were off by a median factor of about 6,000, and by up to 10¹⁰ or more, nearly all too low, as were all 7 at attractive centres.", "barriers": "Missed. The cross-sections' own had a value for only 11, which missed by 0.02 eV on average, or as much as their size. Of the 16 classical barriers on the curves, 8 were under 0.1 eV, and the rest were 0.12 to 2.3 eV. So a high barrier or a small cross-section here doesn't show that the real capture is slow."}, "known_error": "A random sample, of 69 levels of 25 defects, was repeated in HSE06 in a cell about twice as large, at one k-point. In gaps over 2 eV the levels moved by 0.3% of the gap on average, the relaxation energies by 1.5% of their mean and the barriers by 5% of theirs. In narrower gaps those were 1.3%, 7% and 27%, the last mostly in a few cases. Cross-sections typically moved under twofold, but at worst by over 10⁵ (in Ge). By the later, fuller set of those repeats, about one in nine distances between the minima, and one in seven Huang–Rhys factors, moved by 10% or more. Searching 26 crossings in all coordinates changed their barriers by about 20% of their mean, and lowered 5 by over 0.1 eV. In a small cell, VASP's HSE06 repeated 172 sums of the two relaxation energies to 0.3% of their mean in the wider gaps, and to 0.5% in the narrower. In one more it ended in another electronic state, and was 55% higher. A barrier that rests on an extended curve is rough. Searching 61 defects again, with three times the random moves, found a lower state at 7 of their 183 stable charges (4%).", "definitions": "Q is the mass-weighted distance along the straight line from the higher charge's minimum (x = 0) to the lower's (x = 1). A charge's relaxation energy is its energy at the other's structure above its own minimum. Its phonon energy is from the cell's curvature along Q about that minimum, and its Huang–Rhys factor counts the phonons in its relaxation. A barrier on the curves is the least classical energy at which the two states meet, with the carrier at its band's edge. Tunnelling or a crossing off the line can make a real activation energy far lower, and a repulsive centre's field adds to it. Marcus's is (released − λ)²/4λ, for the mean relaxation energy λ, where the two are within twofold. A capture is inverted if it releases more than the final charge's relaxation energy. Light's energies are vertical ones, between the level and that band's edge. They're given where they lie in the gap and both charges keep the carrier on the defect, and don't show that it glows. A width is at half height, for a Gaussian. It takes one vibration along the line for all those in the cell, and so is narrower than they would give wherever soft and stiff ones both take part. A cross-section is for direct capture by many phonons alone, into one final structure, and is the coefficient over √(3kT/m), with the density-of-states mass. It leaves out capture through excited or hydrogen-like states, other vibrations, Auger capture and light, so a real one can be far larger. The carrier is taken to be in its band, though many oxides trap holes by themselves. A host's atom between the sites, with an empty site beside it, has sometimes just swung aside by about 1 Å, with its bonds whole. A small v is a vacancy.", "notes_with_values_in_HSE06_unless_they_name_another_method": ["Some of these results are doubtful; see the notes after them."], "band_gap_eV": {"HSE06": 3.02, "DD-r²SCAN": 4.08, "HISS": 4.04, "r²SCAN": 1.79}, "level_above_valence_band_eV": {"HSE06": 1.11, "DD-r²SCAN": 1.78, "HISS": 1.72, "r²SCAN": 0.21}, "distance_between_the_minima_u½Å": {"HSE06": 4.53, "DD-r²SCAN": 4.94, "HISS": 5.05, "r²SCAN": 4.27}, "longest_move_of_an_atom_Å": {"HSE06": 0.25, "DD-r²SCAN": 0.23, "HISS": 0.24, "r²SCAN": 0.24}, "part_of_each_relaxation_energy_from_ions_beyond_the_cell_eV": 0.26, "states": [{"charge": 2, "net_spin_μB": 1, "structure_in_HSE06": "One O lies between the sites, with 1 O at 1.96 Å, 2 In at 2.14 Å and 1 Ga at 2.24 Å. One W lies on a 6-fold site of In, with 6 O at 1.76 to 2.04 Å. Those two atoms are 3.26 Å apart.", "relaxation_is_a_rough_one_from_an_extended_curve_in": "r²SCAN", "relaxation_energy_eV": {"HSE06": 1.33, "DD-r²SCAN": 1.47, "HISS": 1.56, "r²SCAN": 1.09}, "phonon_energy_meV": {"HSE06": 21, "DD-r²SCAN": 20, "HISS": 20, "r²SCAN": 20}, "Huang_Rhys_factor": {"HSE06": 55.0, "DD-r²SCAN": 65.0, "HISS": 69.0, "r²SCAN": 46.0}}, {"charge": 1, "net_spin_μB": 0, "structure_in_HSE06": "One O lies between the sites, with 1 Ga at 1.94 Å, 2 In at 2.09 to 2.10 Å and 1 O at 2.24 Å. One W lies on a 6-fold site of In, with 6 O at 1.70 to 2.10 Å. One O lies between the sites, with 1 W at 1.70 Å, 1 Ga at 2.13 Å and 6 O at 2.24 to 2.67 Å. A 4-fold site of O is empty, 1.20 Å from the O, 2.36 Å from the W and 1.09 Å from the O.", "relaxation_energy_eV": {"HSE06": 1.4, "DD-r²SCAN": 1.47, "HISS": 1.55, "r²SCAN": 1.22}, "phonon_energy_meV": {"HSE06": 24, "DD-r²SCAN": 23, "HISS": 24, "r²SCAN": 23}, "Huang_Rhys_factor": {"HSE06": 52.0, "DD-r²SCAN": 56.0, "HISS": 59.0, "r²SCAN": 45.0}}], "electron_capture": {"reaction": "W_In–O_i(+2) + e⁻ → W_In–O_i(+1)", "centre": "attractive", "energy_released_eV": {"HSE06": 1.91, "DD-r²SCAN": 2.31, "HISS": 2.32, "r²SCAN": 1.58}, "barrier_on_the_curves_eV": {"HSE06": 0.06, "r²SCAN": 0.03}, "Marcus's_barrier_eV": {"HSE06": 0.05, "DD-r²SCAN": 0.12, "HISS": 0.09, "r²SCAN": 0.04}, "emitted_light_eV": {"HSE06": 0.51, "DD-r²SCAN": 0.84, "HISS": 0.77, "r²SCAN": 0.36}, "its_width_at_0_K_eV": {"DD-r²SCAN": 0.46, "HISS": 0.47}, "absorbed_light_that_frees_the_carrier_eV": {"DD-r²SCAN": 3.77, "HISS": 3.89}, "doubts_on_the_cross_section": "An attractive centre often captures much faster through its hydrogen-like states.", "direct_multiphonon_cross_section_at_300_K_cm²": {"HSE06": 2.6e-16, "DD-r²SCAN": 1.7e-17, "HISS": 4.1e-17, "r²SCAN": 4.9e-16}, "its_range_among_the_hybrids_in_decades": 1.2, "in_HSE06": {"coupling_eV_per_u½Å": 0.0018, "coupling_taken_at": "W_In–O_i(+1)", "Sommerfeld_factor_at_300_K": 14.0, "coefficient_at_300_K_cm³_per_s": 6e-09, "cross_section_cm²": {"150 K": 2.7e-16, "450 K": 2.4e-16}, "its_activation_energy_near_300_K_eV": 0.0}}, "hole_capture": {"reaction": "W_In–O_i(+1) + h⁺ → W_In–O_i(+2)", "centre": "repulsive", "energy_released_eV": {"HSE06": 1.11, "DD-r²SCAN": 1.78, "HISS": 1.72, "r²SCAN": 0.21}, "barrier_rests_on_an_extended_curve_in": "DD-r²SCAN, HISS and r²SCAN", "barrier_on_the_curves_eV": {"HSE06": 0.01, "DD-r²SCAN": 0.02, "HISS": 0.0}, "Marcus's_barrier_eV": {"HSE06": 0.01, "DD-r²SCAN": 0.02, "HISS": 0.0, "r²SCAN": 0.19}, "emitted_light_eV": {"DD-r²SCAN": 0.31, "HISS": 0.15}, "absorbed_light_that_frees_the_carrier_eV": {"HSE06": 2.51, "DD-r²SCAN": 3.24, "HISS": 3.27, "r²SCAN": 1.43}, "doubts_on_the_cross_section": "The coupling along the line is very weak, as it is where symmetry forbids it, so other vibrations, or a band just past the edge, may carry the capture.", "direct_multiphonon_cross_section_at_300_K_cm²": {"HSE06": 7.3e-20, "DD-r²SCAN": 7.8e-20, "HISS": 1.2e-19, "r²SCAN": 4.2e-23}, "its_range_among_the_hybrids_in_decades": 0.2, "in_HSE06": {"coupling_eV_per_u½Å": 0.0017, "coupling_taken_at": "W_In–O_i(+2)", "Sommerfeld_factor_at_300_K": 0.00055, "coefficient_at_300_K_cm³_per_s": 5.9e-13, "cross_section_cm²": {"150 K": 8e-21, "450 K": 1.9e-19}, "its_activation_energy_near_300_K_eV": 0.07}}, "agreement_between_methods": {"the_level_lies": {"in the gap's lower half": "HSE06, DD-r²SCAN, HISS and r²SCAN"}, "the_lower_barrier_on_the_curves_is": {"neither, within 0.05 eV or both too high": "HSE06", "the hole's": "DD-r²SCAN and HISS", "the electron's": "r²SCAN"}, "the_electron's_capture_is": {"inverted": "HSE06, DD-r²SCAN, HISS and r²SCAN"}, "the_hole's_capture_is": {"not inverted": "HSE06 and r²SCAN", "inverted": "DD-r²SCAN and HISS"}, "range_of_λ_among_the_hybrids_as_percent_of_its_mean": 13}, "atoms_in_HSE06": {"orbital_that_takes_the_carrier": "By Löwdin's projections at x = 0.5 and one k-point, which can make like atoms differ, it has 66% on O1 (mostly p), 8% on O2 (mostly p) and 8% on W1 (mostly d), and 1% on the half of the atoms that is furthest from the defect.", "bonds_and_near_distances_that_change_most_Å_from_+2_to_+1": ["Ga1–O1 2.235 → 1.944", "Ga1–O13 2.039 → 2.195", "O4–In2 2.311 → 2.438", "In1–O3 2.301 → 2.417", "O12–Zn2 2.319 → 2.232", "Zn1–O11 2.308 → 2.228"], "columns": "atom | place at x = 0, in Å from the defect's middle | move to x = 1, in Å | moments at x = 0 and 1, in μB | Bader charges likewise", "nearest_atoms": ["O1 | -1.29 -0.75 -0.66 | -0.14 -0.08 -0.19 | 0.71 0.00 | -0.80 -1.25", "W1 | 1.29 0.75 0.66 | 0.02 0.01 0.08 | 0.06 0.00 | 3.20 3.15", "O2 | 0.41 0.23 -0.78 | 0.10 0.06 0.08 | 0.12 0.00 | -0.98 -1.00", "O3 | -0.23 1.44 1.55 | 0.01 0.04 0.03 | 0.00 0.00 | -1.25 -1.25", "O4 | 1.15 -0.93 1.55 | 0.04 0.00 0.03 | 0.00 0.00 | -1.25 -1.25", "O5 | 2.74 1.58 1.68 | 0.07 0.04 0.03 | 0.00 0.00 | -1.30 -1.31", "O6 | 1.35 2.53 -0.31 | 0.02 0.05 0.02 | 0.01 0.00 | -1.29 -1.30", "O7 | 2.87 -0.10 -0.32 | 0.05 -0.01 0.03 | 0.01 0.00 | -1.29 -1.30", "In1 | -2.20 0.66 0.67 | 0.02 -0.06 -0.19 | 0.01 0.00 | 1.99 1.97", "In2 | -0.53 -2.25 0.67 | -0.04 0.04 -0.19 | 0.01 0.00 | 1.99 1.97", "Ga1 | -0.41 -0.23 -2.65 | -0.10 -0.06 0.17 | 0.00 0.00 | 2.03 2.02", "O8 | -3.83 -0.26 -0.40 | -0.10 0.00 -0.03 | 0.02 0.00 | -1.29 -1.30", "O9 | -2.13 -3.21 -0.41 | -0.06 -0.09 -0.03 | 0.02 0.00 | -1.30 -1.30", "O10 | -2.14 -1.25 1.77 | 0.02 0.01 -0.06 | 0.00 0.00 | -1.32 -1.32", "O11 | -0.36 -2.12 -2.73 | 0.01 -0.07 -0.05 | 0.00 0.00 | -1.32 -1.33", "O12 | -2.01 0.77 -2.72 | -0.06 0.04 -0.05 | 0.00 0.00 | -1.32 -1.33", "O13 | -0.41 -0.23 -4.69 | -0.04 -0.02 0.01 | 0.00 0.00 | -1.34 -1.34", "Zn1 | -0.44 -2.19 -5.04 | 0.00 0.00 0.03 | 0.00 0.00 | 1.36 1.36", "Zn2 | -2.12 0.72 -5.04 | -0.01 0.00 0.04 | 0.00 0.00 | 1.36 1.36"]}, "curves_in_HSE06": {"columns": "x | Q in u½Å | the cell's energy in eV above its own minimum, of W_In–O_i(+2) | of W_In–O_i(+1). Brackets mark a point that the curve leaves out, as one charge's electrons are changing their state there or before it, and a dash one that wasn't obtained.", "points": ["-1.79 | -8.11 | 2.578 | –", "-1.21 | -5.50 | 1.342 | (4.051)", "-0.76 | -3.46 | 0.581 | 2.975", "-0.36 | -1.63 | 0.135 | 1.947", "0.00 | 0.00 | 0.000 | 1.140", "0.25 | 1.13 | 0.067 | 0.675", "0.50 | 2.27 | 0.271 | 0.315", "0.75 | 3.40 | 0.611 | 0.083", "1.00 | 4.53 | 1.072 | 0.000", "1.33 | 6.02 | (1.545) | 0.159", "1.63 | 7.39 | – | 0.620", "1.93 | 8.75 | – | 1.420", "2.23 | 10.11 | – | 2.621"]}, "host_crystal": {"primitive_cell_Å": ["6.6346 0.0248 0.0275", "-1.6479 2.8543 0.0000", "1.6985 0.9806 8.6074"], "supercell_matrix": [[-2, -3, 1], [0, 3, -1], [-1, -3, -1]], "nearest_image_Å": 13.2, "means_over_directions_in_r²SCAN": {"optical_permittivity": 4.05, "static_permittivity": 11.9, "mean_longitudinal_optical_phonon_meV": 70}, "masses_of_one_band_and_valley_in_HSE06": {"electron": {"density_of_states": 0.25, "harmonic_mean": 0.25}, "hole": {"density_of_states": 2.1, "harmonic_mean": 1.7}}}, "notes_on_the_results": {"notes_with_values_in_HSE06_unless_they_name_another_method": ["W_In–O_i(+2) is never the lowest charge (a negative U), by at least 0.45 eV: +3 and +1 are equal at 1.46 eV from the valence band's edge.", "This W_In–O_i(+1) lies 0.11 eV above the lowest that was found at that charge, and so is metastable. The level between the two charges' lowest states is at 1.01 eV from the valence band's edge.", "In r²SCAN the carrier changes its orbital on the defect between the minima. The curves keep to one orbital, so barriers beyond that change are less sure."]}, "run_times": ["HSE06 relaxation and search for lower electronic states in our DFT code, 4 runs (169 atoms): 26 to 72 s each on one H100.", "HSE06 in our DFT code: both charges' relaxations, the points of both curves, and the searches for lower electronic states (169 atoms): 212 s on one H100.", "HSE06 relaxation of the perfect supercell, and band edges in the primitive cell, in our DFT code (168 atoms): 20 s on one H200.", "HSE06 electron–phonon couplings with the band edges in our DFT code (169 atoms): 153 s on one H100.", "DD-r²SCAN in our DFT code: both charges' relaxations, the points of both curves, and the searches for lower electronic states (169 atoms): 319 s on one H100.", "DD-r²SCAN relaxation of the perfect supercell, and band edges in the primitive cell, in our DFT code (168 atoms): 27 s on one H200.", "HISS in our DFT code: both charges' relaxations, the points of both curves, and the searches for lower electronic states (169 atoms): 341 s on one H100.", "HISS relaxation of the perfect supercell, and band edges in the primitive cell, in our DFT code (168 atoms): 41 s on one H200.", "r²SCAN in our DFT code: both charges' relaxations, the points of both curves, and the searches for lower electronic states (169 atoms): 1,167 s on 32 vCPUs (AMD EPYC 9755).", "r²SCAN relaxation of the perfect supercell, and band edges in the primitive cell, in our DFT code (168 atoms): 18 s on 32 vCPUs (AMD EPYC)."]}